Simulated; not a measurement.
{"property": "segregation of a dopant, solute or vacancy to a planar fault", "host": "Ru", "host_structure": "fcc", "fault": "intrinsic stacking fault on (1 1 1)", "guest": "Te on a site of Ru", "series": ["Guests on sites of Ru at the intrinsic stacking fault on (1 1 1) in fcc Ru"], "definition": "A segregation energy is that of the cell with the guest at a site, less that with it at the reference, 12.0 Å from the fault's middle. A negative one means that the fault binds the guest.", "method": "r²SCAN in VASP 6.6.1, with plane waves and PAW, in a fixed periodic cell of 132 sites, in which the faults lie 24 Å apart and the guest 9.3 Å from its images. The learned potential PET-MAD, which knows no charge, relaxed 15 starts, with the guest or its neighbours pushed off each site. r²SCAN relaxed every atom, from each ideal site, with no shake to break a start's symmetry. It took the PAW files Ru and Te_GW, and our own optimiser moved the atoms. Any Bader charges are critic2's, on VASP's grid, and any moments are within the PAW spheres. The plane waves had a cutoff of 350 eV, with Gaussian smearing of 0.2 eV, and energies are taken to zero width. It was relaxed on 4×4×1 k-points, and its energy is on 7×7×2. Each final structure was run with and without spin, on the coarser mesh, and the lower state kept. PBEsol and RPBE repeated the main sites as single points on r²SCAN's structures, at 350 and 350 eV. The structures were scaled by 0.993 for PBEsol and 1.009 for RPBE, which brings the pure host to that functional's own volume. There is no spin–orbit coupling, and no vibration or temperature. Neighbours are listed out to 3.27 Å, or to 1.22 times the nearest one's distance if that is more. The clean fault's and the perfect crystal's values are from smaller cells, with their own meshes and cutoffs.", "known_errors": "No segregation energy has been checked directly. The changes that they imply in an intrinsic fault's energy missed their check against four measured alloys of Cu and Ag, with 5 to 10% of solute: all fell, as measured, but the median error was 75% (8 mJ/m²), and the three of Cu fell too far. Wider or longer cells, or denser k-meshes, moved the energies of ten substitutional solutes in nonmagnetic elemental metals by 0.005 eV (5%) on average, and at most by 0.02. Larger cells weren't tried in compounds. A search with three times the starts and no symmetry changed one of 13 cases drawn at random, none of them an interstitial, by over 0.01 eV. That was Ni in TiN, by 0.06, which can leave its site in several directions. A metal's expansion is an estimate, corrected by the finer mesh's stress and a guessed stiffness, and can differ by 0.05 Å from its relaxed structure's. Any checks and tests that are quoted were made in another program, our DFT code, on like cells. On six nonmagnetic solutes in metals, the two programs' segregation energies differed on average by 0.005 eV (6%) in r²SCAN, and 0.006 (9%) in PBEsol and RPBE.", "doubts": ["Some of these results are doubtful; see the notes after them."], "segregation_energy_on_the_site_nearest_the_fault's_middle_eV": {"r2SCAN": 0.852, "PBEsol": 0.81, "RPBE": 0.795}, "agreement": "The methods agree on the sign. They span 0.057, or 7% of their mean size.", "lowest_site_near_the_fault": {"height_ang": -5.43, "segregation_energy_eV": {"r2SCAN": -0.026, "PBEsol": -0.027, "RPBE": -0.024}}, "sites": [{"height_ang": -1.05, "segregation_energy_eV": {"r2SCAN": 0.852, "PBEsol": 0.81, "RPBE": 0.795}, "r2SCAN": {"without_the_guest": {"stacking": "hexagonal", "neighbours_ang": "3 Ru at 2.614, 3 Ru at 2.658, 6 Ru at 2.677"}, "neighbours_ang": "12 Ru at 2.729", "move_off_the_site_ang": 0.06, "bader_charge_e": 0.2, "segregation_on_the_coarser_mesh_eV": 0.906}}, {"height_ang": -3.22, "segregation_energy_eV": {"r2SCAN": 0.294, "PBEsol": 0.278, "RPBE": 0.272}, "r2SCAN": {"without_the_guest": {"stacking": "cubic", "neighbours_ang": "3 Ru at 2.658, 6 Ru at 2.677, 3 Ru at 2.696"}, "neighbours_ang": "3 Ru at 2.742, 9 Ru at 2.769", "move_off_the_site_ang": 0.07, "bader_charge_e": 0.1, "segregation_on_the_coarser_mesh_eV": 0.391}}, {"height_ang": -5.43, "segregation_energy_eV": {"r2SCAN": -0.026, "PBEsol": -0.027, "RPBE": -0.024}, "r2SCAN": {"without_the_guest": {"stacking": "cubic", "neighbours_ang": "3 Ru at 2.666, 6 Ru at 2.677, 3 Ru at 2.696"}, "neighbours_ang": "9 Ru at 2.766, 3 Ru at 2.795", "move_off_the_site_ang": 0.0, "bader_charge_e": 0.1, "segregation_on_the_coarser_mesh_eV": -0.023}}, {"height_ang": -9.79, "segregation_energy_eV": {"r2SCAN": -0.045}, "r2SCAN": {"without_the_guest": {"stacking": "cubic", "neighbours_ang": "9 Ru at 2.676, 3 Ru at 2.682"}, "neighbours_ang": "6 Ru at 2.767, 6 Ru at 2.780", "move_off_the_site_ang": 0.0, "bader_charge_e": 0.1, "segregation_on_the_coarser_mesh_eV": -0.063}}, {"height_ang": -11.97, "role": "the reference", "stands_at_eV": 0.0, "r2SCAN": {"without_the_guest": {"stacking": "cubic", "neighbours_ang": "12 Ru at 2.676"}, "neighbours_ang": "6 Ru at 2.764, 6 Ru at 2.781", "move_off_the_site_ang": 0.0, "bader_charge_e": 0.1}}], "change_in_the_fault's_energy_for_each_percent_of_those_sites_mJ_per_m2": {"about": "It's an estimate for dilute guests spread at random, with no segregation. One part sums the energies on the 6 atomic planes of Ru nearest the fault, and is uncertain by about 7.0, from the reference alone. The other is from the fault's own stress, as each per cent changes the lattice by +0.175%, taken as alike along all axes.", "r2SCAN": 45.5, "its_parts": {"from_the_sites": 57.9, "from_the_lattice": -12.4}}, "relaxation_volume_at_the_reference_from_the_cell's_pressure_r2SCAN_ang3": 7.1, "clean_fault_r2SCAN": {"energy_mJ_per_m2": -605, "expansion_along_the_normal_ang": -0.1, "volume_for_each_site_ang3": 13.51}, "perfect_crystal_r2SCAN": {"space_group": "Fm-3m (225)", "unstrained_cell_to_which_the_indices_refer": {"a_ang": 3.786, "b_ang": 3.786, "c_ang": 3.786, "alpha": 90.0, "beta": 90.0, "gamma": 90.0}, "bulk_modulus_at_fixed_shape_and_sites_GPa": 333}, "structures_r2SCAN": {"about": "The atoms are those nearest the guest, in Å from it, with z along the fault's normal.", "cell_ang": [[8.031, -4.637, 0.0], [0.0, 9.273, 0.0], [0.0, 0.0, 23.945]], "at_a_height_of_-1.05_ang": ["Te 0.000 0.000 0.000", "Ru 1.361 0.786 2.229", "Ru 0.000 -1.571 2.229", "Ru -1.361 0.786 2.229", "Ru 1.352 2.370 0.054", "Ru 2.728 -0.014 0.054", "Ru -1.376 -2.356 0.054", "Ru 1.376 -2.356 0.054", "Ru -2.728 -0.014 0.054", "Ru -1.352 2.370 0.054", "Ru 1.403 0.810 -2.198", "Ru 0.000 -1.621 -2.198", "Ru -1.403 0.810 -2.198", "Ru -2.677 -1.545 -2.110", "Ru 2.677 -1.545 -2.110", "Ru 0.000 3.091 -2.110", "Ru -2.679 -1.547 2.182", "Ru 2.679 -1.547 2.182", "Ru 0.000 3.093 2.182", "Ru 0.000 0.000 4.305", "Ru -1.332 -0.769 -4.325", "Ru 0.000 1.539 -4.325", "Ru 1.332 -0.769 -4.325", "Ru 2.688 3.084 -2.114", "Ru 4.015 0.786 -2.114", "Ru -1.327 -3.870 -2.114", "Ru 1.327 -3.870 -2.114", "Ru -4.015 0.786 -2.114", "Ru -2.688 3.084 -2.114", "Ru 4.011 2.316 0.066"], "at_the_reference": ["Te 0.000 0.000 0.000", "Ru 1.382 2.394 0.000", "Ru 2.764 0.000 0.000", "Ru -1.382 -2.394 0.000", "Ru 1.382 -2.394 0.000", "Ru -2.764 0.000 0.000", "Ru -1.382 2.394 0.000", "Ru 1.392 0.804 -2.270", "Ru -1.392 -0.804 2.270", "Ru 1.392 -0.804 2.270", "Ru 0.000 -1.607 -2.270", "Ru 0.000 1.607 2.270", "Ru -1.392 0.804 -2.270", "Ru 2.663 1.538 2.177", "Ru -2.663 -1.538 -2.177", "Ru 0.000 -3.075 2.177", "Ru 2.663 -1.538 -2.177", "Ru -2.663 1.538 2.177", "Ru 0.000 3.075 -2.177", "Ru -4.008 -0.784 2.195", "Ru 2.683 3.079 -2.195", "Ru -2.683 -3.079 2.195", "Ru 4.008 0.784 -2.195", "Ru -1.325 -3.863 -2.195", "Ru 2.683 -3.079 2.195", "Ru 1.325 -3.863 -2.195", "Ru 4.008 -0.784 2.195", "Ru -4.008 0.784 -2.195", "Ru -1.325 3.863 2.195", "Ru -2.683 3.079 -2.195"]}, "notes_on_the_results": {"doubts": ["The two farthest sites differ by 0.045 eV, or 5% of the largest energy near the fault, so the reference is that uncertain."]}, "run_times": ["r²SCAN relaxation of the perfect crystal, in VASP (1 atoms): 294 s on 16 vCPUs (AMD EPYC).", "r²SCAN relaxation of a fault, with single points of it and of the perfect crystal, in VASP (11 atoms): 1,839 s on 32 vCPUs (AMD EPYC).", "a search of a guest's sites and forms on the learned potential PET-MAD (132 atoms): 80 s on 16 vCPUs (AMD EPYC).", "r²SCAN runs of the wide cell without a guest, in VASP, 2 runs (132 atoms): 3,076 to 8,462 s each on 32 vCPUs (AMD EPYC).", "r²SCAN relaxation and single point of a guest at one site, in VASP, 5 runs (132 atoms): 4,397 to 7,533 s each on 32 vCPUs (AMD EPYC).", "PBEsol search for the perfect crystal's volume, in VASP (1 atoms): 49 s on 16 vCPUs (AMD EPYC).", "PBEsol single points on r²SCAN's structures, in VASP, 4 runs (132 atoms): 2,774 to 6,724 s each on 32 vCPUs (AMD EPYC, Intel Xeon).", "RPBE search for the perfect crystal's volume, in VASP (1 atoms): 65 s on 16 vCPUs (AMD EPYC).", "RPBE single points on r²SCAN's structures, in VASP, 4 runs (132 atoms): 2,203 to 4,488 s each on 32 vCPUs (AMD EPYC, Intel Xeon)."]}